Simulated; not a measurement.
{"formula": "EuBiW2O9", "space_group": "Pnma", "property": "a calculation that gave no result", "of": "relaxed structure and ground state", "method": {"name": "rev-vdW-DF2", "program": "VASP 6.6.1", "in_general": "The crystal is relaxed with density functional theory in VASP, a plane-wave PAW code, using rev-vdW-DF2, a nonlocal van der Waals functional, with spin. DFT starts from a learned potential's guess (PET-MAD or PET-OMat) where that lies near the starting structure, and from the starting structure too where the guess goes far. A few collinear magnetic orders are tried wherever a moment survives, and the relaxation keeps the starting symmetry unless such an order lowers it. All this is at 0 K, for perfectly ordered crystals, without zero-point energy, spin–orbit coupling or a Hubbard U. VASP gives the energies, forces and stresses, and our own optimiser moves the atoms and the cell, with the stress corrected for the finite cutoff."}, "notes": ["Its times may leave out other runs that it had begun."], "structure": {"relaxed_in": null, "starting_structure": "a measured one from the Crystallography Open Database", "before_relaxation": {"space_group": "Pnma", "cell": {"a": 32.295, "b": 5.652, "c": 3.985}, "sites": [["Eu", "4c", 0.1667, 0.25, 0.2364], ["Bi", "4c", 0.0276, 0.25, 0.794], ["W", "4c", 0.294, 0.25, 0.3002], ["W", "4c", 0.422, 0.25, 0.7976], ["O", "4c", 0.2414, 0.25, 0.226], ["O", "4c", 0.2984, 0.25, 0.742], ["O", "4c", 0.4269, 0.25, 0.243], ["O", "8d", 0.0281, 0.5237, 0.2357], ["O", "8d", 0.1114, 0.5047, 0.2329], ["O", "8d", 0.1788, 0.0254, 0.7294]]}}, "notes_on_the_results": {"notes": ["It was stopped before it finished."]}, "run_times": {"this_calculation": ["The learned potential PET-OMat, first guess at the structure, which DFT may not use (52 atoms): 15 s on 4 vCPUs (AMD EPYC).", "VASP, rev-vdW-DF2 single point, 2 runs (52 atoms, 18 k-points, spin-polarised, light settings): 33 to 43 min each on 32 vCPUs (AMD EPYC).", "The learned potential PET-OMat, finite-difference Hessian to precondition DFT's relaxation, 3 runs (52 atoms): 11 to 17 s each on 4 vCPUs, summing to 40 s.", "VASP, rev-vdW-DF2 relaxation, unfinished, 2 runs (52 atoms, 36 k-points, spin-polarised): 5.0 h each on 32 vCPUs (AMD EPYC).", "VASP, rev-vdW-DF2 relaxation (52 atoms, 20 k-points, spin-polarised, 10 steps): 8.4 h on 32 vCPUs (Intel Xeon).", "Together these used 631 vCPU-hours."]}}